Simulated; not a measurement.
{"material": "amorphous SiO₂/largely crystalline HfO₂ with an oxide layer of 75% V and 25% Ti", "family": "dipole layers between amorphous silica and largely crystalline hafnia", "design": {"dopant": "V", "codopant": "Ti", "share": 25}, "added_cations_1e14_per_cm2": {"Ti": 1.81, "V": 5.44}, "method": "Learned potentials made this structure. NEP89 quenched the two films, and PET-MAD relaxed them, and then, with every mass set to 25 u, melted the middle of the stack at 5000 K, held it at 3200 K for 4.5 ps, cooled it to 1400 K in 9 ps and then to 100 K, and relaxed it. r²SCAN at 500 eV (PAW, Γ point, dipole correction) then relaxed it for up to 12 steps, towards 0.12 eV/Å. Atoms tagged 0 stayed where the potentials put them, and those tagged 2 moved as one body. The undoped stacks' and crystalline oxides' values were calculated beforehand in the DFT code, with the same PAW files. A threshold shift is the vacuum step of a blank, which is the same stack with a layer of HfO₂, less this stack's.", "check_against_measurements": "This method missed its check: for six elements, differences between mean shifts were 0.32 V off, where 0.25 was allowed and predicting no change gives 0.44. That supports a large change's direction, and not its size. The other quantities are unchecked. Measured with Ti alone, in other stacks: about +0.25 V for 1 nm of its oxide (Maeng et al., Applied Physics Letters 96, 082905, 2010). No measured shift was compared for V.", "limits": "There is no silicon channel, gate metal or fixed charge, and the layer was put at the interface by hand. The potentials have no explicit long-range electrostatics. PET-MAD's energies favour large dipoles more than r²SCAN's do, so it probably exaggerates differences between layers. The slab's free faces can set its gap. The melt's height is fixed by an assumed volume for each oxide, which the added thickness mostly repeats.", "note": "This is one small glass. Its step scatters from glass to glass by 0.6 to 1.2 V, depending on the layer, so only the mean of many is a prediction. A state's shares are as the DFT code divides it among the atoms, and another division would give other shares.", "zero_of_the_shifts": "The blank only adds HfO₂ to HfO₂, which should shift nothing, yet its vacuum step lies 0.26 ± 0.05 V from that of the stack with no layer, for an unknown cause. So the zero of these shifts is unsure by about that much, and those from the blank were mostly more negative than the measured ones. This layer's mean shift is negative from the blank and positive from the stack with no layer, so the calculation doesn't show which way it moves a threshold.", "threshold_shift_of_all_cells_V": {"mean": -0.222, "standard_error": 0.061, "cells": 125, "mean_from_the_stack_with_no_layer": 0.061}, "r2SCAN": {"vacuum_step_hafnia_less_silica_eV": -2.312, "slab_gap_eV": 2.218, "highest_filled_state_shares": {"O": 0.94, "Si": 0.0, "Hf": 0.02, "Ti": 0.02, "V": 0.01}, "lowest_empty_state_shares": {"O": 0.23, "Si": 0.0, "Hf": 0.03, "Ti": 0.01, "V": 0.73}, "threshold_shift_V": 1.222, "largest_force_left_eV_per_angstrom": 0.086, "dopants": {"Ti": {"effective_coordination_number": 3.51, "oxygen_bond_angstrom": 1.833, "share_of_its_oxygens_on_Si": 0.0, "share_of_its_oxygens_on_Hf": 0.25}, "V": {"effective_coordination_number": 4.14, "oxygen_bond_angstrom": 1.746, "share_of_its_oxygens_on_Si": 0.08, "share_of_its_oxygens_on_Hf": 0.52}}, "Si_O_Si_bridges": 47, "oxygens_on_one_Si": 2, "O_O_bonds": 0}, "structure_from_the_learned_potentials": {"cell_angstrom": [10.5, 10.5, 30.0], "elements": "O O O Si O O Si Si O O O O O O Si O O Si Si O O O Si O O Si Si Si Si O O O Si Si O O O O O O O O O Si O Si O O O O O O Si Si Si O Si O Si O Si O O Si O Si Si O O O O O O O Hf Hf O O O Hf O O O Hf O Hf Hf O O O O Hf O Hf O O Hf O Hf O Hf O O Hf O Hf O O O O O O Hf O O O O Hf Hf Hf O O O O O Hf O Hf O O O Hf Hf Hf O O Hf O Hf O O O O O O O Ti O O V V O O V O O O V O O V O O Ti O V O O O O O", "tags": "010101000100110001111001111100000010100001110011001100111000000011110011212111122111122221111111211112222122122221112211222111121211211221221121111111111111111111111111111", "positions_angstrom": [[1.491, 1.993, 8.873], [2.084, 4.282, 10.27], [9.067, 2.102, 5.367], [4.761, 9.12, 11.557], [9.126, 8.83, 7.525], [2.55, 6.048, 12.176], [10.117, 4.784, 8.249], [3.852, 3.66, 6.536], [1.049, 8.034, 7.591], [5.053, 8.193, 10.276], [8.272, 7.332, 5.524], [5.706, 0.946, 8.094], [7.403, 2.177, 9.754], [0.341, 10.116, 9.129], [5.2, 6.271, 7.15], [8.322, 10.027, 5.329], [3.523, 3.583, 8.096], [0.719, 0.981, 9.904], [1.921, 4.597, 11.861], [0.354, 4.575, 12.239], [8.793, 8.975, 11.811], [2.605, 4.09, 5.624], [10.39, 8.672, 8.527], [1.719, 0.726, 11.168], [9.053, 6.349, 11.733], [8.43, 2.152, 11.015], [7.551, 9.968, 11.496], [9.527, 4.835, 11.379], [1.323, 4.971, 5.998], [8.034, 4.657, 5.721], [4.728, 7.453, 6.145], [4.507, 6.543, 8.598], [7.152, 0.854, 8.845], [3.943, 8.838, 6.44], [2.499, 7.691, 10.09], [4.949, 4.838, 6.446], [9.927, 4.757, 9.813], [9.481, 3.463, 7.545], [6.614, 1.457, 5.648], [8.233, 0.871, 7.626], [0.058, 4.29, 5.259], [7.327, 10.091, 9.865], [2.588, 4.126, 15.405], [3.866, 7.858, 9.234], [1.112, 4.947, 7.626], [1.286, 8.006, 5.979], [9.897, 1.708, 10.483], [3.66, 2.338, 10.423], [4.82, 10.1, 6.014], [6.773, 6.34, 7.412], [8.475, 3.636, 11.667], [9.984, 7.744, 9.767], [9.26, 3.594, 5.928], [5.319, 1.043, 6.504], [2.676, 3.064, 9.362], [3.51, 8.449, 12.398], [3.284, 1.147, 11.456], [9.29, 6.03, 7.609], [9.034, 8.709, 5.9], [0.013, 8.662, 5.251], [8.076, 6.075, 6.528], [2.578, 8.879, 5.59], [1.52, 6.485, 5.501], [8.101, 0.973, 6.003], [7.193, 7.595, 16.85], [2.306, 7.568, 11.71], [9.774, 7.768, 11.369], [0.756, 7.964, 12.046], [3.565, 8.89, 8.02], [4.25, 2.17, 6.108], [4.235, 10.477, 10.904], [7.902, 0.974, 12.022], [6.914, 5.308, 24.043], [0.416, 5.569, 19.023], [4.202, 5.545, 24.143], [4.642, 9.062, 20.452], [0.402, 10.388, 17.163], [3.437, 0.391, 19.679], [2.89, 3.545, 18.022], [4.318, 1.642, 24.182], [8.226, 0.193, 24.185], [10.176, 3.091, 16.959], [8.228, 7.381, 19.866], [9.564, 8.71, 20.467], [9.673, 0.859, 15.064], [6.983, 7.235, 23.356], [1.42, 3.501, 22.574], [5.28, 7.258, 24.576], [10.5, 3.425, 24.162], [7.522, 4.014, 20.929], [8.637, 10.239, 19.59], [8.585, 1.959, 16.585], [1.106, 1.624, 19.066], [9.702, 1.425, 20.203], [8.404, 1.275, 21.798], [5.499, 2.032, 18.634], [9.576, 9.016, 23.978], [2.487, 6.417, 21.12], [4.09, 5.383, 20.306], [6.04, 0.116, 20.707], [6.735, 3.67, 19.028], [8.042, 7.993, 24.749], [8.329, 6.118, 22.212], [9.192, 5.045, 23.737], [5.709, 1.892, 22.749], [1.725, 10.051, 18.826], [2.732, 2.052, 23.101], [4.912, 5.332, 22.328], [0.585, 10.207, 20.696], [2.348, 4.958, 23.58], [2.997, 10.434, 24.342], [8.501, 8.949, 22.268], [6.404, 3.814, 22.595], [7.989, 5.265, 18.735], [3.364, 9.495, 22.048], [2.476, 3.649, 20.727], [10.275, 6.705, 24.222], [4.191, 8.872, 23.812], [6.677, 0.312, 18.744], [3.655, 2.376, 19.497], [4.649, 3.592, 24.657], [5.51, 10.453, 24.303], [8.037, 3.232, 23.641], [3.134, 6.947, 15.975], [0.174, 7.077, 21.002], [9.217, 5.432, 20.384], [5.047, 3.55, 20.508], [9.403, 1.737, 23.519], [5.935, 8.903, 18.813], [0.224, 0.287, 24.13], [4.549, 2.2, 15.206], [6.645, 6.929, 18.712], [6.846, 0.052, 22.677], [0.809, 3.586, 18.44], [0.512, 8.278, 18.853], [2.895, 7.285, 24.038], [1.705, 0.156, 22.609], [8.13, 1.98, 18.686], [1.312, 6.763, 22.831], [5.816, 8.706, 22.409], [0.384, 1.796, 22.012], [0.008, 4.931, 22.146], [0.854, 8.732, 22.945], [5.204, 7.083, 20.339], [7.262, 3.525, 16.817], [2.847, 9.432, 17.181], [5.484, 0.432, 15.317], [9.472, 8.657, 15.523], [2.596, 3.528, 12.833], [2.984, 8.657, 15.708], [2.945, 2.544, 14.281], [6.985, 1.656, 15.239], [5.413, 5.249, 18.641], [7.837, 8.974, 16.086], [6.607, 4.058, 14.109], [8.041, 10.386, 17.099], [6.208, 9.396, 12.237], [0.093, 10.045, 15.567], [2.784, 8.46, 19.653], [9.94, 3.443, 19.958], [1.609, 6.972, 19.544], [5.007, 4.678, 16.098], [6.878, 9.498, 14.857], [3.378, 5.084, 16.616], [3.638, 1.304, 13.021], [6.079, 3.385, 15.422], [1.514, 9.281, 14.853], [5.485, 0.173, 16.981], [1.781, 1.651, 14.874], [2.825, 6.077, 18.644], [4.254, 9.429, 14.932]]}, "structure_after_r2SCAN": {"cell_angstrom": [10.5, 10.5, 30.0], "elements": "O O O Si O O Si Si O O O O O O Si O O Si Si O O O Si O O Si Si Si Si O O O Si Si O O O O O O O O O Si O Si O O O O O O Si Si Si O Si O Si O Si O O Si O Si Si O O O O O O O Hf Hf O O O Hf O O O Hf O Hf Hf O O O O Hf O Hf O O Hf O Hf O Hf O O Hf O Hf O O O O O O Hf O O O O Hf Hf Hf O O O O O Hf O Hf O O O Hf Hf Hf O O Hf O Hf O O O O O O O Ti O O V V O O V O O O V O O V O O Ti O V O O O O O", "tags": "010101000100110001111001111100000010100001110011001100111000000011110011212111122111122221111111211112222122122221112211222111121211211221221121111111111111111111111111111", "positions_angstrom": [[1.491, 1.993, 8.873], [2.136, 4.256, 10.31], [9.067, 2.102, 5.367], [4.801, 9.094, 11.565], [9.126, 8.83, 7.525], [2.531, 6.065, 12.186], [10.117, 4.784, 8.249], [3.852, 3.66, 6.536], [1.049, 8.034, 7.591], [5.082, 8.181, 10.275], [8.272, 7.332, 5.524], [5.706, 0.946, 8.094], [7.407, 2.174, 9.758], [0.349, 10.112, 9.134], [5.2, 6.271, 7.15], [8.322, 10.027, 5.329], [3.523, 3.583, 8.096], [0.725, 0.975, 9.899], [1.971, 4.584, 11.896], [0.4, 4.47, 12.256], [8.819, 8.965, 11.798], [2.605, 4.09, 5.624], [10.39, 8.672, 8.527], [1.74, 0.724, 11.159], [9.16, 6.33, 11.77], [8.443, 2.146, 11.008], [7.582, 9.958, 11.484], [9.587, 4.808, 11.389], [1.323, 4.971, 5.998], [8.034, 4.657, 5.721], [4.728, 7.453, 6.145], [4.507, 6.543, 8.598], [7.152, 0.854, 8.845], [3.943, 8.838, 6.44], [2.529, 7.713, 10.11], [4.949, 4.838, 6.446], [9.976, 4.752, 9.822], [9.481, 3.463, 7.545], [6.614, 1.457, 5.648], [8.233, 0.871, 7.626], [0.058, 4.29, 5.259], [7.343, 10.089, 9.861], [3.132, 4.32, 15.368], [3.885, 7.864, 9.233], [1.112, 4.947, 7.626], [1.286, 8.006, 5.979], [9.906, 1.687, 10.489], [3.69, 2.304, 10.378], [4.82, 10.1, 6.014], [6.773, 6.34, 7.412], [8.506, 3.628, 11.652], [10.011, 7.736, 9.772], [9.26, 3.594, 5.928], [5.319, 1.043, 6.504], [2.684, 3.056, 9.355], [3.56, 8.429, 12.424], [3.31, 1.122, 11.403], [9.29, 6.03, 7.609], [9.034, 8.709, 5.9], [0.013, 8.662, 5.251], [8.076, 6.075, 6.528], [2.578, 8.879, 5.59], [1.52, 6.485, 5.501], [8.101, 0.973, 6.003], [7.77, 7.746, 16.69], [2.33, 7.586, 11.722], [9.819, 7.768, 11.373], [0.79, 8.017, 12.053], [3.565, 8.89, 8.02], [4.25, 2.17, 6.108], [4.26, 10.44, 10.899], [7.905, 0.97, 12.019], [7.488, 5.421, 23.879], [0.993, 5.69, 18.883], [4.775, 5.658, 23.979], [5.214, 9.175, 20.291], [0.91, 10.537, 17.09], [4.027, 0.48, 19.53], [3.511, 3.694, 17.919], [4.892, 1.756, 24.018], [8.799, 0.307, 24.021], [10.746, 3.223, 16.839], [8.793, 7.508, 19.689], [10.117, 8.835, 20.286], [10.27, 1.025, 14.919], [7.557, 7.349, 23.192], [1.993, 3.614, 22.409], [5.854, 7.371, 24.412], [11.073, 3.539, 23.998], [8.102, 4.122, 20.772], [9.2, 10.373, 19.426], [9.162, 2.116, 16.446], [1.749, 1.77, 18.938], [10.281, 1.552, 20.039], [8.986, 1.388, 21.635], [6.059, 2.138, 18.499], [10.15, 9.129, 23.814], [3.053, 6.528, 20.956], [4.653, 5.492, 20.131], [6.618, 0.225, 20.55], [7.295, 3.792, 18.864], [8.616, 8.107, 24.585], [8.902, 6.231, 22.048], [9.766, 5.158, 23.572], [6.283, 2.005, 22.585], [2.304, 10.171, 18.668], [3.306, 2.165, 22.936], [5.486, 5.446, 22.164], [1.145, 10.326, 20.527], [2.921, 5.071, 23.416], [3.57, 10.548, 24.178], [9.075, 9.062, 22.103], [6.977, 3.927, 22.43], [8.542, 5.389, 18.585], [3.934, 9.606, 21.889], [3.064, 3.78, 20.59], [10.849, 6.818, 24.058], [4.765, 8.985, 23.648], [7.242, 0.434, 18.587], [4.218, 2.476, 19.356], [5.223, 3.706, 24.493], [6.083, 10.566, 24.138], [8.61, 3.346, 23.477], [3.744, 7.153, 15.792], [0.742, 7.215, 20.841], [9.78, 5.546, 20.218], [5.622, 3.673, 20.348], [9.977, 1.85, 23.355], [6.472, 9.037, 18.632], [0.798, 0.401, 23.966], [5.149, 2.381, 14.872], [7.204, 7.059, 18.534], [7.419, 0.166, 22.512], [1.42, 3.718, 18.284], [1.071, 8.387, 18.683], [3.469, 7.399, 23.874], [2.279, 0.269, 22.445], [8.697, 2.107, 18.536], [1.885, 6.876, 22.667], [6.39, 8.82, 22.245], [0.959, 1.914, 21.849], [0.585, 5.05, 21.978], [1.427, 8.845, 22.781], [5.769, 7.198, 20.168], [7.814, 3.652, 16.69], [3.441, 9.592, 17.029], [6.107, 0.605, 15.11], [10.052, 8.811, 15.373], [2.736, 3.61, 12.908], [3.572, 8.849, 15.531], [3.395, 2.613, 14.237], [7.582, 1.845, 15.051], [5.972, 5.374, 18.457], [8.415, 9.119, 15.904], [7.317, 4.335, 14.025], [8.617, 10.515, 16.935], [6.244, 9.392, 12.236], [0.663, 10.216, 15.467], [3.335, 8.572, 19.513], [10.524, 3.562, 19.779], [2.165, 7.099, 19.392], [5.582, 4.805, 15.912], [7.477, 9.668, 14.658], [3.974, 5.28, 16.497], [3.694, 1.333, 12.958], [6.687, 3.573, 15.242], [2.07, 9.462, 14.736], [6.087, 0.349, 16.772], [2.391, 1.789, 15.152], [3.397, 6.223, 18.471], [4.824, 9.642, 14.742]]}, "run_times": ["melt and quench of 2 cells with the learned potential PET-MAD, 64 runs (171 atoms): 2,806 to 5,474 s each on 4 vCPUs (AMD EPYC, Intel Xeon).", "r²SCAN relaxation, 127 runs (171 atoms): 115 to 875 s each on 16 vCPUs (AMD EPYC, Intel Xeon).", "HSE06 single point, 4 runs (171 atoms): 516 to 1,240 s each on 16 vCPUs (AMD EPYC, Intel Xeon)."]}